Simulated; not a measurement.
{"formula": "Li4Zn2F9", "space_group": "P-3c1", "property": "Bader charges", "method": {"name": "r²SCAN, with Bader's analysis of the density", "program": "our DFT code", "known_error": "In our tests on over 100 crystals, our DFT code's and VASP's mean charges of an element differed by 0.01 e in the median, and by about 0.3 e at most, in perchlorates, where our DFT code's match a calculation with all the electrons."}, "notes": ["A Bader charge is not an oxidation state: in a salt it's usually smaller, and in an alloy it also counts how the atoms share the space.", "Our own script averages the atoms' charges, and gives any maximum of the density on a bond between two like atoms of a non-metal or metalloid to those atoms.", "Electrons between the atoms, as in an electride, count as an atom's unless the density has a maximum there.", "The remaining notes are on the crystal's structure and ground state.", "Without a U, r²SCAN can turn an insulating oxide or halide with moments into a metal.", "r²SCAN can give a metal moments that are too large, or that the real one lacks, and can choose the wrong order."], "structure": {"cell": {"a": 4.999, "c": 13.636}, "sites": [["Li", "4d", "1/3", "2/3", 0.0159], ["Li", "4d", "1/3", "2/3", 0.3166], ["Zn", "4c", 0, 0, 0.1447], ["F", "6f", 0.2988, 0, 0.25], ["F", "12g", 0.0236, 0.3567, 0.9162]], "relaxed_in": "r²SCAN", "starting_structure": "a calculated one from the Alexandria database"}, "values": {"mean_charges_e": {"Li": 0.92, "Zn": 1.61, "F": -0.77}, "mean_basin_volumes_Å3": {"Li": 2.9, "Zn": 8.1, "F": 13.3}}, "ground_state": {"method": "r²SCAN", "program": "our DFT code", "energy_above_hull_meV_per_atom": 29, "magnetic_order": "ferromagnetic", "kind_of_order_is_decided_in_this_method": false}, "notes_on_the_results": {"notes": ["The remaining notes are on the crystal's structure and ground state.", "The ground state's Fermi level lies about 0.2 eV below a gap of about 6.8 eV, with 2 holes between them for every 30 atoms."]}, "run_times": {"this_property": ["Our DFT code, r²SCAN single point with Bader charges (30 atoms, 400 k-points, spin-polarised): 20 s on 16 vCPUs (AMD EPYC)."]}}